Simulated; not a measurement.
{"formula": "Ge3Te2Se", "space_group": "Pmmn", "property": "electric field gradients and quadrupole couplings", "method": {"name": "r²SCAN+rVV10", "program": "dft", "known_error": "In our tests on 74 crystals, 83 quadrupole couplings of various elements lay typically 10% from the measured ones, and within 25% four times in five, though small ones can be far off."}, "notes": ["The gradients are for atoms at rest. Vzz is the tensor's principal value of largest size. A coupling is the size of eQVzz/h, for the isotope's tabulated quadrupole moment Q (Stone, IAEA, INDC(NDS)-0833, 2021). A site's number counts its element's sites in the structure's order.", "Spin–orbit coupling is left out, which can move the gradients at and beside Te. In our tests it moved some heavy elements' by next to nothing, and Bi's in Bi₂Se₃ by over half."], "caution": "The crystal's structure or ground state is in some doubt; see the notes after the results.", "values": {"sites": {"Ge1": {"Vzz_1e21_V_per_m2": -2.12, "asymmetry": 0.19, "Vzz_axis": "along c (towards a neighbouring Se)", "isotope": "73Ge", "quadrupole_coupling_size_MHz": 10.0, "highest_NQR_line_MHz": 1.67}, "Ge2": {"Vzz_1e21_V_per_m2": -1.44, "asymmetry": 0.05, "Vzz_axis": "along c (towards a neighbouring Te)", "isotope": "73Ge", "quadrupole_coupling_size_MHz": 6.81, "highest_NQR_line_MHz": 1.14}, "Te": {"Vzz_1e21_V_per_m2": 3.45, "asymmetry": 0.31}, "Se": {"Vzz_1e21_V_per_m2": -2.64, "asymmetry": 0.12}}}, "structure": {"origin_choice": 2, "cell": {"a": 4.131, "b": 12.363, "c": 5.924}, "sites": [["Ge", "2a", 0.25, 0.25, 0.2022], ["Ge", "4e", 0.25, 0.5897, 0.236], ["Te", "4e", 0.25, 0.5792, 0.7482], ["Se", "2a", 0.25, 0.25, 0.7727]], "relaxed_in": "r²SCAN+rVV10", "starting_structure": "a calculated one from the Alexandria database"}, "ground_state": {"method": "r²SCAN+rVV10", "program": "dft", "energy_above_hull_meV_per_atom": 67, "magnetic_order": "none"}, "notes_on_the_results": {"notes": ["By Löwdin's projections, Ge1's p orbital along the axis of Vzz holds 0.68 electrons, and the two across it 0.72 each on average; Ge2's p orbital along the axis of Vzz holds 0.72 electrons, and the two across it 0.69 each on average. These counts move charge from anions to cations, so they compare only between sites with like neighbours, and to about 0.03 electron. In our tests an imbalance of under 0.2 electron followed the gradient poorly.", "The remaining notes are on the crystal's structure and ground state.", "Another structure of this formula, one from OQMD in space group P3m1, lies 22 meV per atom below the crystal.", "In r²SCAN+rVV10, a gap as narrow as this crystal's is often half the real one, or less."]}, "run_times": {"this_property": ["r²SCAN+rVV10 single point with electric field gradients (12 atoms, 150 k-points): 24 s on 4 vCPUs (AMD EPYC).", "r²SCAN+rVV10 single point (12 atoms, 150 k-points): 40 s on 4 vCPUs (AMD EPYC).", "Together these used 4.3 vCPU-minutes."]}}